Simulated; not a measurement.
{"property": "binding of a point defect to a dislocation", "host": "AlP", "host_structure": "zinc-blende", "dislocation": "30° Shockley partial", "burgers_vector": "1/6⟨112⟩, 2.24 Å long", "line": "⟨110⟩", "glide_plane": "{111}", "core": "P core", "form": "glide set, with its core atoms paired along the line", "defect": "As in place of Al", "series": ["Substitutes for Al, and its vacancy, at the 30° Shockley partial (P core) in AlP, by defect", "As in place of Al at the dislocations of AlP, by dislocation"], "definition": "The defect's energy in the perfect crystal less that at its best place found at the core, each over the same cell without it, so that a positive value means attraction. The defect is defined by the atoms added and removed, and may take any shape. The main value has the Fermi level at the middle of each method's own gap, and on each side the charge that HSE06 makes stable there, among those found. The cores' own bands keep their filling.", "cell": "A periodic cell of 576 atoms, 15.5 Å long along the line, has two straight dislocations of opposite sign, joined by a ribbon of intrinsic stacking fault. Each lies 19 Å from the nearest other, and the cell was strained to cancel its mean stress, except along the line. The two cores are chemically unlike, and can carry opposite charges, which shifts each one's electrostatic potential. One dislocation takes the defect.", "method": "Plane-wave PAW DFT in our DFT code, at 0 K, with no vibrations or spin–orbit coupling. Every run has a cutoff of 330 eV (the middle of its fade, and below the program's default for many elements) and Gaussian smearing of 0.01 eV. r²SCAN relaxed the structures, at its own lattice. The values in HSE06 and a dielectric-dependent r²SCAN hybrid (13.6% exact exchange, which is 1/ε∞ in r²SCAN) are single points on those. Each supercell's energy follows our DFT code's search for lower electronic states, magnetic ones included. The reference is a perfect supercell of 576 atoms with the same length along the line. Forces are under 0.02 eV/Å, at the k-point (¼, ¼, ¼). Charged cells have Kumagai and Oba's correction, with r²SCAN's static permittivity (a mean of 9.5), and the two cells are aligned by the potential at the atoms farthest from the cores. A charge counts only where our own test finds its carriers bound to the defect, and not spread through the cell or along a core. A carrier that only a hybrid's own relaxation would trap is missed.", "search": "At the core the learned potential PET-MAD made 67 relaxations, from unlike sites and from random leaps. At each charge of the main search another learned potential relaxed 47 starts. DFT relaxed 28 structures: the lowest of those and some sites picked for their strain or bonding, and at other charges its own lowest and some with a bond opened, and some for their likeness to the crystal's best. The perfect crystal was searched likewise, with 13 in DFT.", "known_errors": "This kind of calculation missed its small check against measurements. In Si, r²SCAN binds neutral O 44% and neutral B 90% more strongly than measured, and neutral Au 53% more weakly, though measurements average over sites. A weaker check of sites, mostly against images of nitride alloys, passed with 9 of 10: in eight cases in GaN, AlN and diamond (four from one experiment) r²SCAN puts the solute on the observed side of the core, as its size alone would, and in GaN it picks the dislocation that gathers more Al, but not the one that gathers more Mg. Binding energies in other hosts, and the charge levels, are unchecked. In 15 repeats, a cell with 1.8 times the atoms changed r²SCAN's binding by 0.025 eV (3%) on average, and by up to 0.08 eV (20%) for a charged dopant in GaAs. In 5, a longer line changed it by 0.016 eV (1%) on average. In 29 random cases, two searches from different seeds, one twice as wide and neither with exchanges of atoms, gave main values within 0.05 eV in 25. For a vacancy and an interstitial in SiC they differed by 0.6 and 0.7 eV (19 and 66%). In 6 cases the energy at some charge differed by over 0.1 eV, so the other charges and the levels are less sure. On 67 bindings in 14 semiconductors, r²SCAN in VASP differed by 0.024 eV (2%) on average, and at most by 0.18 eV (43%), for Cu in InP. That leaves out five in which VASP ended in another spin state, and those in which it gave no value. In 58 tests of r²SCAN, PBEsol and RPBE on small cells, these settings gave forces within 0.5% of those at 600 eV with the default cores.", "doubts": ["Some of these results are doubtful; see the notes after them."], "charge": {"at_the_core": 0, "in_the_perfect_crystal": 1}, "binding_energy_eV": {"r²SCAN": 0.78, "HSE06": 0.7, "dielectric-dependent r²SCAN hybrid": 0.74}, "second_code": {"about": "r²SCAN single points on the same structures and k-points, in VASP at 520 eV with its own PAW files and from the same starting moments, with the charge +1 on both sides.", "binding_eV": {"VASP": 0.04, "our DFT code": 0.04}}, "by_charge": {"+2": {"r²SCAN at the core": "changes the other dislocation's bonds, probably by passing carriers to it", "r²SCAN in the perfect crystal": "4 P at 2.36 Å, 0.0 μB"}, "+1": {"r²SCAN at the core": "4 P at 2.34–2.49 Å, 1.0 μB", "r²SCAN in the perfect crystal": "4 P at 2.44–2.45 Å, 1.0 μB"}, "0": {"r²SCAN at the core": "4 P at 2.43–2.65 Å, 0.0 μB", "r²SCAN in the perfect crystal": "4 P at 2.51 Å, 0.0 μB", "binding_eV": {"r²SCAN": 0.95, "HSE06": 1.02}}, "−1": {"r²SCAN at the core": "4 P at 2.37–2.81 Å, 1.0 μB, but not stable while the clean core is neutral, so the core itself may hold these carriers", "r²SCAN in the perfect crystal": "3 P at 2.42–2.43 Å, 1.0 μB, and metastable, as freeing carriers to a band gains 0.34 eV"}, "−2": {"r²SCAN at the core": "3 P at 2.32–2.41 Å, 0.0 μB, but not stable while the clean core is neutral, so the core itself may hold these carriers", "r²SCAN in the perfect crystal": "4 P at 2.47–3.08 Å, 0.0 μB, and metastable, as freeing carriers to a band gains 0.63 eV"}}, "charge_levels": {"about": "Transitions between the charges that count, in eV above the perfect crystal's valence edge, so with no shallow, hydrogen-like ones. HSE06 has only the charges that r²SCAN makes stable, or nearly so, in or near its gap, at the core or in the crystal. The core's are given only within the window in which the clean core stays neutral, as judged by the clean array's bands and by opening a bond to trap two carriers.", "r²SCAN": {"crystal's_gap": 1.92, "in_the_perfect_crystal": {"+2/+1": 0.65, "+1/0": 1.14}, "window": [1.04, 1.38], "at_the_core": "none found", "binding_eV_with_the_Fermi_level_at_the_window's_ends": [0.86, 0.95]}, "HSE06": {"crystal's_gap": 2.28, "in_the_perfect_crystal": {"+2/+1": 1.01, "+1/0": 1.45}, "window": [1.08, 1.72], "at_the_core": "none found", "binding_eV_with_the_Fermi_level_at_the_window's_ends": [0.64, 1.02]}}, "by_place": {"about": "r²SCAN's binding at each unlike place that it relaxed, with the charge 0 there and in the perfect crystal.", "columns": ["x from the core's middle (Å)", "y", "the clean site's volume (% over the crystal's)", "nearest atoms", "binding (eV)"], "rows": [[1.6, 0.1, 8.7, "4 P at 2.43–2.65 Å", 0.95], [-2.1, 0.1, 8.1, "4 P at 2.43–2.61 Å", 0.93], [-2.4, 0.4, 0.1, "4 P at 2.38–2.72 Å", 0.56], [2.0, 0.4, -0.5, "4 P at 2.38–2.67 Å", 0.51], [5.4, 0.4, -1.7, "4 P at 2.36–2.56 Å", 0.33], [0.9, -6.3, -2.7, "4 P at 2.37–2.56 Å", 0.09], [-8.6, 9.8, 0.1, "4 P at 2.50–2.53 Å", 0.01, "between the dislocations"]]}, "structures_in_r²SCAN": {"about": "Of the main states. Atoms are given in Å from the guest, with z along the line, and at the core y normal to {111}. The crystal's nearest neighbours are 2.37 Å apart. A Löwdin charge depends on its basis, and suits only a comparison of the two places.", "clean_core": {"period_ang": 7.75, "in_7.75_ang_of_line": {"rings_of_3_4_5_or_7_atoms": {"5": 3}, "atoms_without_their_four_usual_neighbours": {"P bonded to 3 Al and 1 P": 2}}, "shortest_and_longest_bonds_ang": {"Al–P": [2.32, 2.46], "P–P": [2.28, 2.28]}, "least_and_greatest_bond_angle_deg": [90, 125]}, "at_the_core": {"ang_from_the_core's_middle": 1.6, "side": "level with its middle", "clean_site's_Voronoi_volume_percent_over_the_crystal's": 8.7, "clean_site's_neighbours": {"P": 4}, "electron's_potential_energy_at_the_clean_site_over_the_far_atoms'_eV": -0.55, "nearest_atoms": "4 P at 2.43–2.65 Å", "ang_off_its_site": 0.38, "host_atoms_that_moved_over_0.3_bonds": 0, "Lowdin_charge_e": 0.25, "moment_added_to_the_cell_muB": 0.0, "atoms": ["As 0.00 0.00 0.00", "P -0.02 2.41 -0.27", "P 1.32 -0.63 1.94", "P 1.44 -0.60 -1.90", "P -1.92 -0.79 1.65", "Al -1.90 -3.03 0.75", "Al 1.45 -2.97 -1.64", "Al -1.27 3.19 1.60", "Al 0.34 0.17 -3.86", "Al 0.19 0.14 3.92", "P -0.80 -3.65 -1.35", "Al 2.23 3.28 -0.18", "Al 1.44 -3.04 2.20", "Al 3.55 0.18 1.92", "Al -3.96 0.17 1.06", "Al 3.63 0.20 -1.93", "Al -1.23 3.21 -2.31"]}, "in_the_perfect_crystal": {"nearest_atoms": "4 P at 2.44–2.45 Å", "ang_off_its_site": 0.0, "host_atoms_that_moved_over_0.3_bonds": 0, "Lowdin_charge_e": 0.34, "moment_added_to_the_cell_muB": 1.0, "guest's_Hirshfeld_moment_muB": 0.1, "charge_correction_eV": 0.08, "atoms": ["As 0.00 0.00 0.00", "P 0.00 2.44 0.00", "P -2.30 -0.81 0.00", "P 1.15 -0.81 2.00", "P 1.15 -0.81 -2.00", "Al -0.02 0.02 -3.91", "Al 1.12 -3.21 1.93", "Al -0.02 0.02 3.91", "Al -1.14 3.17 -1.97", "Al 1.12 -3.21 -1.93", "Al -2.23 -3.21 0.00", "Al -1.14 3.17 1.97", "Al 2.28 3.17 0.00", "Al -3.37 0.02 -1.97", "Al 3.40 0.02 1.93", "Al -3.37 0.02 1.97", "Al 3.40 0.02 -1.93"]}}, "notes_on_the_results": {"doubts": ["In r²SCAN the clean cell would itself take up charge at that Fermi level, so the neutral line isn't the true reference there."]}, "run_times": ["r²SCAN relaxation of the host alone in the dipole's cell, with a search for lower electronic states, in our DFT code (576 atoms): 26 s on one H100.", "a search of a defect's sites and shapes, with the learned potential PET-MAD, 2 runs (576 atoms): 193 to 295 s each on 16 vCPUs (AMD EPYC 9755).", "r²SCAN relaxation of the defect in the dipole's cell, with a search for lower electronic states, in our DFT code, 28 runs (576 atoms): 29 to 257 s each on one H100.", "relaxations with a learned potential, and not DFT, 9 runs (576 atoms): 4 to 11 s each on one shared H100.", "r²SCAN relaxation of the host after the guest has left, in the dipole's cell, with a search for lower electronic states, in our DFT code, 2 runs (576 atoms): 37 to 38 s each on one H100.", "HSE06 single point of the defect in the dipole's cell, with a search for lower electronic states, in our DFT code, 3 runs (576 atoms): 53 to 54 s each on one H100.", "HSE06 single point of the host alone in the dipole's cell, with a search for lower electronic states, in our DFT code (576 atoms): 45 s on one H100.", "r²SCAN relaxation of carriers that the clean core traps, in the dipole's cell, with a search for lower electronic states, in our DFT code, 2 runs (576 atoms): 28 to 35 s each on one H100.", "HSE06 single point of carriers that the clean core traps, in the dipole's cell, with a search for lower electronic states, in our DFT code (576 atoms): 48 s on one H100.", "dielectric-dependent r²SCAN hybrid single point of the defect in the dipole's cell, with a search for lower electronic states, in our DFT code (576 atoms): 73 s on one H100.", "dielectric-dependent r²SCAN hybrid single point of the host alone in the dipole's cell, with a search for lower electronic states, in our DFT code (576 atoms): 65 s on one H100.", "r²SCAN relaxation of the host alone in the perfect supercell, with a search for lower electronic states, in our DFT code (576 atoms): 24 s on one H100.", "r²SCAN relaxation of the defect in the perfect supercell, with a search for lower electronic states, in our DFT code, 13 runs (576 atoms): 28 to 63 s each on one H100.", "HSE06 single point of the defect in the perfect supercell, with a search for lower electronic states, in our DFT code, 5 runs (576 atoms): 52 to 58 s each on one H100.", "HSE06 single point of the host alone in the perfect supercell, with a search for lower electronic states, in our DFT code (576 atoms): 44 s on one H100.", "dielectric-dependent r²SCAN hybrid single point of the defect in the perfect supercell, with a search for lower electronic states, in our DFT code (576 atoms): 72 s on one H100.", "dielectric-dependent r²SCAN hybrid single point of the host alone in the perfect supercell, with a search for lower electronic states, in our DFT code (576 atoms): 68 s on one H100."]}